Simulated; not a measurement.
{"series": "on several surfaces: first GaMe₃ binds at X–H and loses Me as CH₄; and in this step H₂O replaces the grafted group's Me with OH, releasing CH₄", "what_changes": "the surface", "about": "These values are gathered from the members' own records, and the series may have further members that aren't given here. A pair of members is compared in the methods that have both. The methods disagree on it if two put it in opposite orders, each by more than any stated margin, and it's otherwise too close to tell if one is within that margin. Signs are counted likewise. A percentage is null where the mean size is within the margin. Agreement between methods doesn't show that they're right.", "quantities": [{"quantity": "the barrier from the lowest earlier minimum on the surface to the saddle, in eV", "methods_and_checks": [{"for": ["amorphous InGaZnO₄ with 6.9 OH per nm²", "hydroxylated bixbyite In₂O₃(111), with 3.4 bridging OH per nm²", "hydroxylated rutile SnO₂(110), with 4.7 terminal OH and 4.7 bridging OH per nm²", "hydroxylated wurtzite ZnO(0001), with 5.6 bridging OH per nm²", "hydroxylated β-Ga₂O₃(010), with 5.8 terminal OH and 5.8 bridging OH per nm²"], "about": "Plane-wave PAW DFT on slabs in the DFT code, with no zero-point terms. A learned potential proposed the structures, r²SCAN+rVV10 converged them, and any other method is a single point on those. This sort of step missed our check against measurements. Against 4 measured apparent activation energies, of silanes with silica's OH and of water with Al–CH₃, with zero-point terms added, r²SCAN+rVV10 was off by 0.27 eV on average (31% of their mean size), and too low in 2. On the same structures the error was 0.26 eV (30%) in HSE06-D3(BJ), 0.28 eV (33%) in rev-vdW-DF2, 0.48 eV (56%) in RPBE. Of 5 differences over 0.3 eV between those cases, r²SCAN+rVV10 had the right sign in 3, and was off by 0.45 eV (55%) on average. One reference was measured in supercritical CO₂, and one is our slope through two measured rates. No barrier of a metal precursor, or on a nitride, was checked. As a rough test of energies, one molecule's ligand exchanges in r²SCAN+rVV10 released this share of a whole cycle's measured heat, which includes the film's condensation: 72% for Al₂O₃. RPBE has no dispersion term, so can put a state that dispersion binds, as it does a large adsorbed molecule, far too high. The methods' agreement is therefore also counted without it."}, {"for": ["α-cristobalite SiO₂(101) with 4.9 single silanols per nm²"], "about": "Plane-wave PAW DFT on slabs in the DFT code, with no zero-point terms. A learned potential proposed the structures, r²SCAN+rVV10 converged them, and any other method is a single point on those. This sort of step missed our check against measurements. Against 4 measured apparent activation energies, of silanes with silica's OH and of water with Al–CH₃, with zero-point terms added, r²SCAN+rVV10 was off by 0.27 eV on average (31% of their mean size), and too low in 2. On the same structures the error was 0.26 eV (30%) in HSE06-D3(BJ), 0.28 eV (33%) in rev-vdW-DF2, 0.48 eV (56%) in RPBE. Of 5 differences over 0.3 eV between those cases, r²SCAN+rVV10 had the right sign in 3, and was off by 0.45 eV (55%) on average. One reference was measured in supercritical CO₂, and one is our slope through two measured rates. No barrier of a metal precursor, or on a nitride, was checked. As a rough test of energies, one molecule's ligand exchanges in r²SCAN+rVV10 released this share of a whole cycle's measured heat, which includes the film's condensation: 72% for Al₂O₃. RPBE has no dispersion term, so can put a state that dispersion binds, as it does a large adsorbed molecule, far too high. The methods' agreement is therefore also counted without it. A value “on a cluster” is a hybrid's on the slab, corrected to the named method on a cluster that is cut from it, and so isn't independent of that hybrid's."}], "members": [{"member": "amorphous InGaZnO₄ with 6.9 OH per nm²", "note": "Its own record lists a doubt. It counts from the gas bound at another site. It lies at whichever site of one amorphous patch its own search chose, so a difference from another member can be that of their sites.", "r²SCAN+rVV10": 1.43, "HSE06-D3(BJ)": 1.48, "rev-vdW-DF2": 1.39, "RPBE": 1.32, "ωB97M-V": 1.61}, {"member": "hydroxylated bixbyite In₂O₃(111), with 3.4 bridging OH per nm²", "note": "Its own record lists a doubt. It counts from the gas bound at another site.", "r²SCAN+rVV10": 1.4, "HSE06-D3(BJ)": 1.4, "rev-vdW-DF2": 1.28, "RPBE": 1.34, "ωB97M-V": 1.51}, {"member": "hydroxylated rutile SnO₂(110), with 4.7 terminal OH and 4.7 bridging OH per nm²", "r²SCAN+rVV10": 1.28, "HSE06-D3(BJ)": 1.37, "rev-vdW-DF2": 1.25, "RPBE": 1.3, "ωB97M-V": 1.44}, {"member": "hydroxylated wurtzite ZnO(0001), with 5.6 bridging OH per nm²", "note": "Its own record lists a doubt. It counts from the gas bound at another site.", "r²SCAN+rVV10": 1.19, "HSE06-D3(BJ)": 1.31, "rev-vdW-DF2": 1.18, "RPBE": 1.19, "ωB97M-V": 1.28}, {"member": "hydroxylated β-Ga₂O₃(010), with 5.8 terminal OH and 5.8 bridging OH per nm²", "r²SCAN+rVV10": 0.9, "HSE06-D3(BJ)": 0.95, "rev-vdW-DF2": 0.87, "RPBE": 0.8, "ωB97M-V": 1.02}, {"member": "α-cristobalite SiO₂(101) with 4.9 single silanols per nm²", "r²SCAN+rVV10": 1.16, "CCSD(T) on a cluster": 1.47, "HSE06-D3(BJ)": 1.29, "rev-vdW-DF2": 1.15, "RPBE": 1.3, "ωB97M-V": 1.44}], "agreement": {"margin": 0.03, "all methods but RPBE and CCSD(T) on a cluster": {"on_each_member's_sign": {"agree": 6, "disagree": 0}, "on_each_pair's_order": {"agree": 11, "disagree": 0, "too_close_to_tell": 4}}, "all methods": {"on_each_member's_sign": {"agree": 6, "disagree": 0}, "on_each_pair's_order": {"agree": 9, "disagree": 0, "too_close_to_tell": 6}}, "HSE06-D3(BJ) against r²SCAN+rVV10": {"on_each_member's_sign": {"agree": 6, "disagree": 0}, "on_each_pair's_order": {"agree": 12, "disagree": 0, "too_close_to_tell": 3}, "mean_difference": 0.0733, "mean_absolute_difference_as_percent_of_the_mean_size": 6.0, "mean_absolute_difference_in_changes_between_members_as_percent_of_their_mean_size": 26.0}, "rev-vdW-DF2 against r²SCAN+rVV10": {"on_each_member's_sign": {"agree": 6, "disagree": 0}, "on_each_pair's_order": {"agree": 12, "disagree": 0, "too_close_to_tell": 3}, "mean_difference": -0.04, "mean_absolute_difference_as_percent_of_the_mean_size": 3.3, "mean_absolute_difference_in_changes_between_members_as_percent_of_their_mean_size": 18.5}, "ωB97M-V against r²SCAN+rVV10": {"on_each_member's_sign": {"agree": 6, "disagree": 0}, "on_each_pair's_order": {"agree": 12, "disagree": 0, "too_close_to_tell": 3}, "mean_difference": 0.157, "mean_absolute_difference_as_percent_of_the_mean_size": 12.8, "mean_absolute_difference_in_changes_between_members_as_percent_of_their_mean_size": 34.7}, "RPBE against r²SCAN+rVV10": {"on_each_member's_sign": {"agree": 6, "disagree": 0}, "on_each_pair's_order": {"agree": 10, "disagree": 0, "too_close_to_tell": 5}, "mean_difference": -0.0183, "mean_absolute_difference_as_percent_of_the_mean_size": 5.8, "mean_absolute_difference_in_changes_between_members_as_percent_of_their_mean_size": 48.3}}}, {"quantity": "the largest rise on the whole way from the reactants to the products, any desorption included, in eV", "methods_and_checks": [{"for": ["amorphous InGaZnO₄ with 6.9 OH per nm²", "hydroxylated bixbyite In₂O₃(111), with 3.4 bridging OH per nm²", "hydroxylated rutile SnO₂(110), with 4.7 terminal OH and 4.7 bridging OH per nm²", "hydroxylated wurtzite ZnO(0001), with 5.6 bridging OH per nm²", "hydroxylated β-Ga₂O₃(010), with 5.8 terminal OH and 5.8 bridging OH per nm²"], "about": "Plane-wave PAW DFT on slabs in the DFT code, with no zero-point terms. A learned potential proposed the structures, r²SCAN+rVV10 converged them, and any other method is a single point on those. This sort of step missed our check against measurements. Against 4 measured apparent activation energies, of silanes with silica's OH and of water with Al–CH₃, with zero-point terms added, r²SCAN+rVV10 was off by 0.27 eV on average (31% of their mean size), and too low in 2. On the same structures the error was 0.26 eV (30%) in HSE06-D3(BJ), 0.28 eV (33%) in rev-vdW-DF2, 0.48 eV (56%) in RPBE. Of 5 differences over 0.3 eV between those cases, r²SCAN+rVV10 had the right sign in 3, and was off by 0.45 eV (55%) on average. One reference was measured in supercritical CO₂, and one is our slope through two measured rates. No barrier of a metal precursor, or on a nitride, was checked. As a rough test of energies, one molecule's ligand exchanges in r²SCAN+rVV10 released this share of a whole cycle's measured heat, which includes the film's condensation: 72% for Al₂O₃. RPBE has no dispersion term, so can put a state that dispersion binds, as it does a large adsorbed molecule, far too high. The methods' agreement is therefore also counted without it."}, {"for": ["α-cristobalite SiO₂(101) with 4.9 single silanols per nm²"], "about": "Plane-wave PAW DFT on slabs in the DFT code, with no zero-point terms. A learned potential proposed the structures, r²SCAN+rVV10 converged them, and any other method is a single point on those. This sort of step missed our check against measurements. Against 4 measured apparent activation energies, of silanes with silica's OH and of water with Al–CH₃, with zero-point terms added, r²SCAN+rVV10 was off by 0.27 eV on average (31% of their mean size), and too low in 2. On the same structures the error was 0.26 eV (30%) in HSE06-D3(BJ), 0.28 eV (33%) in rev-vdW-DF2, 0.48 eV (56%) in RPBE. Of 5 differences over 0.3 eV between those cases, r²SCAN+rVV10 had the right sign in 3, and was off by 0.45 eV (55%) on average. One reference was measured in supercritical CO₂, and one is our slope through two measured rates. No barrier of a metal precursor, or on a nitride, was checked. As a rough test of energies, one molecule's ligand exchanges in r²SCAN+rVV10 released this share of a whole cycle's measured heat, which includes the film's condensation: 72% for Al₂O₃. RPBE has no dispersion term, so can put a state that dispersion binds, as it does a large adsorbed molecule, far too high. The methods' agreement is therefore also counted without it. A value “on a cluster” is a hybrid's on the slab, corrected to the named method on a cluster that is cut from it, and so isn't independent of that hybrid's."}], "members": [{"member": "amorphous InGaZnO₄ with 6.9 OH per nm²", "note": "Its own record lists a doubt. It counts from the gas bound at another site. It lies at whichever site of one amorphous patch its own search chose, so a difference from another member can be that of their sites.", "r²SCAN+rVV10": 1.43, "HSE06-D3(BJ)": 1.48, "rev-vdW-DF2": 1.39, "RPBE": 1.32, "ωB97M-V": 1.61}, {"member": "hydroxylated bixbyite In₂O₃(111), with 3.4 bridging OH per nm²", "note": "Its own record lists a doubt. It counts from the gas bound at another site.", "r²SCAN+rVV10": 1.4, "HSE06-D3(BJ)": 1.4, "rev-vdW-DF2": 1.28, "RPBE": 1.34, "ωB97M-V": 1.51}, {"member": "hydroxylated rutile SnO₂(110), with 4.7 terminal OH and 4.7 bridging OH per nm²", "r²SCAN+rVV10": 1.28, "HSE06-D3(BJ)": 1.37, "rev-vdW-DF2": 1.25, "RPBE": 1.3, "ωB97M-V": 1.44}, {"member": "hydroxylated wurtzite ZnO(0001), with 5.6 bridging OH per nm²", "note": "Its own record lists a doubt. It counts from the gas bound at another site.", "r²SCAN+rVV10": 1.19, "HSE06-D3(BJ)": 1.31, "rev-vdW-DF2": 1.18, "RPBE": 1.19, "ωB97M-V": 1.28}, {"member": "hydroxylated β-Ga₂O₃(010), with 5.8 terminal OH and 5.8 bridging OH per nm²", "r²SCAN+rVV10": 0.9, "HSE06-D3(BJ)": 0.95, "rev-vdW-DF2": 0.87, "RPBE": 0.8, "ωB97M-V": 1.02}, {"member": "α-cristobalite SiO₂(101) with 4.9 single silanols per nm²", "r²SCAN+rVV10": 1.16, "CCSD(T) on a cluster": 1.47, "HSE06-D3(BJ)": 1.29, "rev-vdW-DF2": 1.15, "RPBE": 1.3, "ωB97M-V": 1.44}], "agreement": {"margin": 0.03, "all methods but RPBE and CCSD(T) on a cluster": {"on_each_member's_sign": {"agree": 6, "disagree": 0}, "on_each_pair's_order": {"agree": 11, "disagree": 0, "too_close_to_tell": 4}}, "all methods": {"on_each_member's_sign": {"agree": 6, "disagree": 0}, "on_each_pair's_order": {"agree": 9, "disagree": 0, "too_close_to_tell": 6}}, "HSE06-D3(BJ) against r²SCAN+rVV10": {"on_each_member's_sign": {"agree": 6, "disagree": 0}, "on_each_pair's_order": {"agree": 12, "disagree": 0, "too_close_to_tell": 3}, "mean_difference": 0.0733, "mean_absolute_difference_as_percent_of_the_mean_size": 6.0, "mean_absolute_difference_in_changes_between_members_as_percent_of_their_mean_size": 26.0}, "rev-vdW-DF2 against r²SCAN+rVV10": {"on_each_member's_sign": {"agree": 6, "disagree": 0}, "on_each_pair's_order": {"agree": 12, "disagree": 0, "too_close_to_tell": 3}, "mean_difference": -0.04, "mean_absolute_difference_as_percent_of_the_mean_size": 3.3, "mean_absolute_difference_in_changes_between_members_as_percent_of_their_mean_size": 18.5}, "ωB97M-V against r²SCAN+rVV10": {"on_each_member's_sign": {"agree": 6, "disagree": 0}, "on_each_pair's_order": {"agree": 12, "disagree": 0, "too_close_to_tell": 3}, "mean_difference": 0.157, "mean_absolute_difference_as_percent_of_the_mean_size": 12.8, "mean_absolute_difference_in_changes_between_members_as_percent_of_their_mean_size": 34.7}, "RPBE against r²SCAN+rVV10": {"on_each_member's_sign": {"agree": 6, "disagree": 0}, "on_each_pair's_order": {"agree": 10, "disagree": 0, "too_close_to_tell": 5}, "mean_difference": -0.0183, "mean_absolute_difference_as_percent_of_the_mean_size": 5.8, "mean_absolute_difference_in_changes_between_members_as_percent_of_their_mean_size": 48.3}}}, {"quantity": "the saddle's energy from the gas, in eV", "methods_and_checks": [{"for": ["amorphous InGaZnO₄ with 6.9 OH per nm²", "hydroxylated bixbyite In₂O₃(111), with 3.4 bridging OH per nm²", "hydroxylated rutile SnO₂(110), with 4.7 terminal OH and 4.7 bridging OH per nm²", "hydroxylated wurtzite ZnO(0001), with 5.6 bridging OH per nm²", "hydroxylated β-Ga₂O₃(010), with 5.8 terminal OH and 5.8 bridging OH per nm²"], "about": "Plane-wave PAW DFT on slabs in the DFT code, with no zero-point terms. A learned potential proposed the structures, r²SCAN+rVV10 converged them, and any other method is a single point on those. This sort of step missed our check against measurements. Against 4 measured apparent activation energies, of silanes with silica's OH and of water with Al–CH₃, with zero-point terms added, r²SCAN+rVV10 was off by 0.27 eV on average (31% of their mean size), and too low in 2. On the same structures the error was 0.26 eV (30%) in HSE06-D3(BJ), 0.28 eV (33%) in rev-vdW-DF2, 0.48 eV (56%) in RPBE. Of 5 differences over 0.3 eV between those cases, r²SCAN+rVV10 had the right sign in 3, and was off by 0.45 eV (55%) on average. One reference was measured in supercritical CO₂, and one is our slope through two measured rates. No barrier of a metal precursor, or on a nitride, was checked. As a rough test of energies, one molecule's ligand exchanges in r²SCAN+rVV10 released this share of a whole cycle's measured heat, which includes the film's condensation: 72% for Al₂O₃. RPBE has no dispersion term, so can put a state that dispersion binds, as it does a large adsorbed molecule, far too high. The methods' agreement is therefore also counted without it."}, {"for": ["α-cristobalite SiO₂(101) with 4.9 single silanols per nm²"], "about": "Plane-wave PAW DFT on slabs in the DFT code, with no zero-point terms. A learned potential proposed the structures, r²SCAN+rVV10 converged them, and any other method is a single point on those. This sort of step missed our check against measurements. Against 4 measured apparent activation energies, of silanes with silica's OH and of water with Al–CH₃, with zero-point terms added, r²SCAN+rVV10 was off by 0.27 eV on average (31% of their mean size), and too low in 2. On the same structures the error was 0.26 eV (30%) in HSE06-D3(BJ), 0.28 eV (33%) in rev-vdW-DF2, 0.48 eV (56%) in RPBE. Of 5 differences over 0.3 eV between those cases, r²SCAN+rVV10 had the right sign in 3, and was off by 0.45 eV (55%) on average. One reference was measured in supercritical CO₂, and one is our slope through two measured rates. No barrier of a metal precursor, or on a nitride, was checked. As a rough test of energies, one molecule's ligand exchanges in r²SCAN+rVV10 released this share of a whole cycle's measured heat, which includes the film's condensation: 72% for Al₂O₃. RPBE has no dispersion term, so can put a state that dispersion binds, as it does a large adsorbed molecule, far too high. The methods' agreement is therefore also counted without it. A value “on a cluster” is a hybrid's on the slab, corrected to the named method on a cluster that is cut from it, and so isn't independent of that hybrid's."}], "members": [{"member": "amorphous InGaZnO₄ with 6.9 OH per nm²", "note": "Its own record lists a doubt. It lies at whichever site of one amorphous patch its own search chose, so a difference from another member can be that of their sites.", "r²SCAN+rVV10": 0.39, "HSE06-D3(BJ)": 0.57, "rev-vdW-DF2": 0.54, "RPBE": 1.12, "ωB97M-V": 0.66}, {"member": "hydroxylated bixbyite In₂O₃(111), with 3.4 bridging OH per nm²", "note": "Its own record lists a doubt.", "r²SCAN+rVV10": 0.25, "HSE06-D3(BJ)": 0.36, "rev-vdW-DF2": 0.34, "RPBE": 0.91, "ωB97M-V": 0.43}, {"member": "hydroxylated rutile SnO₂(110), with 4.7 terminal OH and 4.7 bridging OH per nm²", "r²SCAN+rVV10": 0.46, "HSE06-D3(BJ)": 0.59, "rev-vdW-DF2": 0.5, "RPBE": 0.97, "ωB97M-V": 0.72}, {"member": "hydroxylated wurtzite ZnO(0001), with 5.6 bridging OH per nm²", "note": "Its own record lists a doubt.", "r²SCAN+rVV10": -0.06, "HSE06-D3(BJ)": 0.09, "rev-vdW-DF2": 0.04, "RPBE": 0.52, "ωB97M-V": 0.14}, {"member": "hydroxylated β-Ga₂O₃(010), with 5.8 terminal OH and 5.8 bridging OH per nm²", "r²SCAN+rVV10": -0.07, "HSE06-D3(BJ)": 0.18, "rev-vdW-DF2": 0.11, "RPBE": 0.73, "ωB97M-V": 0.17}, {"member": "α-cristobalite SiO₂(101) with 4.9 single silanols per nm²", "r²SCAN+rVV10": 0.28, "CCSD(T) on a cluster": 0.63, "HSE06-D3(BJ)": 0.39, "rev-vdW-DF2": 0.34, "RPBE": 0.67, "ωB97M-V": 0.61}], "agreement": {"margin": 0.03, "all methods but RPBE and CCSD(T) on a cluster": {"on_each_member's_sign": {"agree": 4, "disagree": 2}, "on_each_pair's_order": {"agree": 12, "disagree": 1, "too_close_to_tell": 2}}, "all methods": {"on_each_member's_sign": {"agree": 4, "disagree": 2}, "on_each_pair's_order": {"agree": 11, "disagree": 3, "too_close_to_tell": 1}}, "HSE06-D3(BJ) against r²SCAN+rVV10": {"on_each_member's_sign": {"agree": 4, "disagree": 2}, "on_each_pair's_order": {"agree": 12, "disagree": 0, "too_close_to_tell": 3}, "mean_difference": 0.155, "mean_absolute_difference_as_percent_of_the_mean_size": 61.6, "mean_absolute_difference_in_changes_between_members_as_percent_of_their_mean_size": 23.1}, "rev-vdW-DF2 against r²SCAN+rVV10": {"on_each_member's_sign": {"agree": 4, "disagree": 2}, "on_each_pair's_order": {"agree": 12, "disagree": 1, "too_close_to_tell": 2}, "mean_difference": 0.103, "mean_absolute_difference_as_percent_of_the_mean_size": 41.1, "mean_absolute_difference_in_changes_between_members_as_percent_of_their_mean_size": 24.3}, "ωB97M-V against r²SCAN+rVV10": {"on_each_member's_sign": {"agree": 4, "disagree": 2}, "on_each_pair's_order": {"agree": 13, "disagree": 0, "too_close_to_tell": 2}, "mean_difference": 0.247, "mean_absolute_difference_as_percent_of_the_mean_size": 98.0, "mean_absolute_difference_in_changes_between_members_as_percent_of_their_mean_size": 24.3}, "RPBE against r²SCAN+rVV10": {"on_each_member's_sign": {"agree": 4, "disagree": 2}, "on_each_pair's_order": {"agree": 11, "disagree": 2, "too_close_to_tell": 2}, "mean_difference": 0.612, "mean_absolute_difference_as_percent_of_the_mean_size": 243.0, "mean_absolute_difference_in_changes_between_members_as_percent_of_their_mean_size": 69.2}}}, {"quantity": "the adsorption energy, in eV", "methods_and_checks": [{"for": ["amorphous InGaZnO₄ with 6.9 OH per nm²", "hydroxylated bixbyite In₂O₃(111), with 3.4 bridging OH per nm²", "hydroxylated rutile SnO₂(110), with 4.7 terminal OH and 4.7 bridging OH per nm²", "hydroxylated wurtzite ZnO(0001), with 5.6 bridging OH per nm²", "hydroxylated β-Ga₂O₃(010), with 5.8 terminal OH and 5.8 bridging OH per nm²"], "about": "Plane-wave PAW DFT on slabs in the DFT code, with no zero-point terms. A learned potential proposed the structures, r²SCAN+rVV10 converged them, and any other method is a single point on those. This sort of step missed our check against measurements. Against 4 measured apparent activation energies, of silanes with silica's OH and of water with Al–CH₃, with zero-point terms added, r²SCAN+rVV10 was off by 0.27 eV on average (31% of their mean size), and too low in 2. On the same structures the error was 0.26 eV (30%) in HSE06-D3(BJ), 0.28 eV (33%) in rev-vdW-DF2, 0.48 eV (56%) in RPBE. Of 5 differences over 0.3 eV between those cases, r²SCAN+rVV10 had the right sign in 3, and was off by 0.45 eV (55%) on average. One reference was measured in supercritical CO₂, and one is our slope through two measured rates. No barrier of a metal precursor, or on a nitride, was checked. As a rough test of energies, one molecule's ligand exchanges in r²SCAN+rVV10 released this share of a whole cycle's measured heat, which includes the film's condensation: 72% for Al₂O₃. RPBE has no dispersion term, so can put a state that dispersion binds, as it does a large adsorbed molecule, far too high. The methods' agreement is therefore also counted without it."}, {"for": ["α-cristobalite SiO₂(101) with 4.9 single silanols per nm²"], "about": "Plane-wave PAW DFT on slabs in the DFT code, with no zero-point terms. A learned potential proposed the structures, r²SCAN+rVV10 converged them, and any other method is a single point on those. This sort of step missed our check against measurements. Against 4 measured apparent activation energies, of silanes with silica's OH and of water with Al–CH₃, with zero-point terms added, r²SCAN+rVV10 was off by 0.27 eV on average (31% of their mean size), and too low in 2. On the same structures the error was 0.26 eV (30%) in HSE06-D3(BJ), 0.28 eV (33%) in rev-vdW-DF2, 0.48 eV (56%) in RPBE. Of 5 differences over 0.3 eV between those cases, r²SCAN+rVV10 had the right sign in 3, and was off by 0.45 eV (55%) on average. One reference was measured in supercritical CO₂, and one is our slope through two measured rates. No barrier of a metal precursor, or on a nitride, was checked. As a rough test of energies, one molecule's ligand exchanges in r²SCAN+rVV10 released this share of a whole cycle's measured heat, which includes the film's condensation: 72% for Al₂O₃. RPBE has no dispersion term, so can put a state that dispersion binds, as it does a large adsorbed molecule, far too high. The methods' agreement is therefore also counted without it. A value “on a cluster” is a hybrid's on the slab, corrected to the named method on a cluster that is cut from it, and so isn't independent of that hybrid's."}], "members": [{"member": "amorphous InGaZnO₄ with 6.9 OH per nm²", "note": "Its own record lists a doubt. It lies at whichever site of one amorphous patch its own search chose, so a difference from another member can be that of their sites.", "r²SCAN+rVV10": -1.04, "HSE06-D3(BJ)": -0.91, "rev-vdW-DF2": -0.85, "RPBE": -0.2, "ωB97M-V": -0.94}, {"member": "hydroxylated bixbyite In₂O₃(111), with 3.4 bridging OH per nm²", "note": "Its own record lists a doubt.", "r²SCAN+rVV10": -1.14, "HSE06-D3(BJ)": -1.03, "rev-vdW-DF2": -0.95, "RPBE": -0.43, "ωB97M-V": -1.08}, {"member": "hydroxylated rutile SnO₂(110), with 4.7 terminal OH and 4.7 bridging OH per nm²", "note": "In its adsorbed state a bond of the surface's own has already changed.", "r²SCAN+rVV10": -0.82, "HSE06-D3(BJ)": -0.78, "rev-vdW-DF2": -0.75, "RPBE": -0.33, "ωB97M-V": -0.72}, {"member": "hydroxylated wurtzite ZnO(0001), with 5.6 bridging OH per nm²", "note": "Its own record lists a doubt. In its adsorbed state a bond of the surface's own has already changed.", "r²SCAN+rVV10": -1.26, "HSE06-D3(BJ)": -1.22, "rev-vdW-DF2": -1.13, "RPBE": -0.67, "ωB97M-V": -1.14}, {"member": "hydroxylated β-Ga₂O₃(010), with 5.8 terminal OH and 5.8 bridging OH per nm²", "r²SCAN+rVV10": -0.97, "HSE06-D3(BJ)": -0.77, "rev-vdW-DF2": -0.76, "RPBE": -0.07, "ωB97M-V": -0.85}, {"member": "α-cristobalite SiO₂(101) with 4.9 single silanols per nm²", "note": "In its adsorbed state a bond of the surface's own has already changed.", "r²SCAN+rVV10": -0.89, "CCSD(T) on a cluster": -0.84, "HSE06-D3(BJ)": -0.9, "rev-vdW-DF2": -0.81, "RPBE": -0.63, "ωB97M-V": -0.83}], "agreement": {"margin": 0.03, "all methods but RPBE and CCSD(T) on a cluster": {"on_each_member's_sign": {"agree": 6, "disagree": 0}, "on_each_pair's_order": {"agree": 12, "disagree": 1, "too_close_to_tell": 2}}, "all methods": {"on_each_member's_sign": {"agree": 6, "disagree": 0}, "on_each_pair's_order": {"agree": 10, "disagree": 5}}, "HSE06-D3(BJ) against r²SCAN+rVV10": {"on_each_member's_sign": {"agree": 6, "disagree": 0}, "on_each_pair's_order": {"agree": 12, "disagree": 1, "too_close_to_tell": 2}, "mean_difference": 0.085, "mean_absolute_difference_as_percent_of_the_mean_size": 8.7, "mean_absolute_difference_in_changes_between_members_as_percent_of_their_mean_size": 46.0}, "rev-vdW-DF2 against r²SCAN+rVV10": {"on_each_member's_sign": {"agree": 6, "disagree": 0}, "on_each_pair's_order": {"agree": 13, "disagree": 1, "too_close_to_tell": 1}, "mean_difference": 0.145, "mean_absolute_difference_as_percent_of_the_mean_size": 14.2, "mean_absolute_difference_in_changes_between_members_as_percent_of_their_mean_size": 36.1}, "ωB97M-V against r²SCAN+rVV10": {"on_each_member's_sign": {"agree": 6, "disagree": 0}, "on_each_pair's_order": {"agree": 14, "disagree": 0, "too_close_to_tell": 1}, "mean_difference": 0.0933, "mean_absolute_difference_as_percent_of_the_mean_size": 9.2, "mean_absolute_difference_in_changes_between_members_as_percent_of_their_mean_size": 15.9}, "RPBE against r²SCAN+rVV10": {"on_each_member's_sign": {"agree": 6, "disagree": 0}, "on_each_pair's_order": {"agree": 10, "disagree": 5}, "mean_difference": 0.632, "mean_absolute_difference_as_percent_of_the_mean_size": 61.9, "mean_absolute_difference_in_changes_between_members_as_percent_of_their_mean_size": 144.7}}}, {"quantity": "the reaction energy, in eV", "methods_and_checks": [{"for": ["amorphous InGaZnO₄ with 6.9 OH per nm²", "hydroxylated bixbyite In₂O₃(111), with 3.4 bridging OH per nm²", "hydroxylated rutile SnO₂(110), with 4.7 terminal OH and 4.7 bridging OH per nm²", "hydroxylated wurtzite ZnO(0001), with 5.6 bridging OH per nm²", "hydroxylated β-Ga₂O₃(010), with 5.8 terminal OH and 5.8 bridging OH per nm²"], "about": "Plane-wave PAW DFT on slabs in the DFT code, with no zero-point terms. A learned potential proposed the structures, r²SCAN+rVV10 converged them, and any other method is a single point on those. This sort of step missed our check against measurements. Against 4 measured apparent activation energies, of silanes with silica's OH and of water with Al–CH₃, with zero-point terms added, r²SCAN+rVV10 was off by 0.27 eV on average (31% of their mean size), and too low in 2. On the same structures the error was 0.26 eV (30%) in HSE06-D3(BJ), 0.28 eV (33%) in rev-vdW-DF2, 0.48 eV (56%) in RPBE. Of 5 differences over 0.3 eV between those cases, r²SCAN+rVV10 had the right sign in 3, and was off by 0.45 eV (55%) on average. One reference was measured in supercritical CO₂, and one is our slope through two measured rates. No barrier of a metal precursor, or on a nitride, was checked. As a rough test of energies, one molecule's ligand exchanges in r²SCAN+rVV10 released this share of a whole cycle's measured heat, which includes the film's condensation: 72% for Al₂O₃. RPBE has no dispersion term, so can put a state that dispersion binds, as it does a large adsorbed molecule, far too high. The methods' agreement is therefore also counted without it."}, {"for": ["α-cristobalite SiO₂(101) with 4.9 single silanols per nm²"], "about": "Plane-wave PAW DFT on slabs in the DFT code, with no zero-point terms. A learned potential proposed the structures, r²SCAN+rVV10 converged them, and any other method is a single point on those. This sort of step missed our check against measurements. Against 4 measured apparent activation energies, of silanes with silica's OH and of water with Al–CH₃, with zero-point terms added, r²SCAN+rVV10 was off by 0.27 eV on average (31% of their mean size), and too low in 2. On the same structures the error was 0.26 eV (30%) in HSE06-D3(BJ), 0.28 eV (33%) in rev-vdW-DF2, 0.48 eV (56%) in RPBE. Of 5 differences over 0.3 eV between those cases, r²SCAN+rVV10 had the right sign in 3, and was off by 0.45 eV (55%) on average. One reference was measured in supercritical CO₂, and one is our slope through two measured rates. No barrier of a metal precursor, or on a nitride, was checked. As a rough test of energies, one molecule's ligand exchanges in r²SCAN+rVV10 released this share of a whole cycle's measured heat, which includes the film's condensation: 72% for Al₂O₃. RPBE has no dispersion term, so can put a state that dispersion binds, as it does a large adsorbed molecule, far too high. The methods' agreement is therefore also counted without it. A value “on a cluster” is a hybrid's on the slab, corrected to the named method on a cluster that is cut from it, and so isn't independent of that hybrid's."}], "members": [{"member": "amorphous InGaZnO₄ with 6.9 OH per nm²", "note": "Its own record lists a doubt. It lies at whichever site of one amorphous patch its own search chose, so a difference from another member can be that of their sites.", "r²SCAN+rVV10": -1.33, "HSE06-D3(BJ)": -1.12, "rev-vdW-DF2": -1.22, "RPBE": -1.12, "ωB97M-V": -1.28}, {"member": "hydroxylated bixbyite In₂O₃(111), with 3.4 bridging OH per nm²", "note": "Its own record lists a doubt.", "r²SCAN+rVV10": -1.14, "HSE06-D3(BJ)": -1.03, "rev-vdW-DF2": -1.08, "RPBE": -1.09, "ωB97M-V": -1.06}, {"member": "hydroxylated rutile SnO₂(110), with 4.7 terminal OH and 4.7 bridging OH per nm²", "r²SCAN+rVV10": -1.37, "HSE06-D3(BJ)": -1.27, "rev-vdW-DF2": -1.29, "RPBE": -1.25, "ωB97M-V": -1.2}, {"member": "hydroxylated wurtzite ZnO(0001), with 5.6 bridging OH per nm²", "note": "Its own record lists a doubt.", "r²SCAN+rVV10": -1.46, "HSE06-D3(BJ)": -1.32, "rev-vdW-DF2": -1.32, "RPBE": -1.28, "ωB97M-V": -1.4}, {"member": "hydroxylated β-Ga₂O₃(010), with 5.8 terminal OH and 5.8 bridging OH per nm²", "r²SCAN+rVV10": -1.77, "HSE06-D3(BJ)": -1.6, "rev-vdW-DF2": -1.6, "RPBE": -1.63, "ωB97M-V": -1.72}, {"member": "α-cristobalite SiO₂(101) with 4.9 single silanols per nm²", "r²SCAN+rVV10": -1.16, "HSE06-D3(BJ)": -1.08, "rev-vdW-DF2": -1.09, "RPBE": -1.12, "ωB97M-V": -1.07}], "agreement": {"margin": 0.03, "all methods but RPBE": {"on_each_member's_sign": {"agree": 6, "disagree": 0}, "on_each_pair's_order": {"agree": 12, "disagree": 1, "too_close_to_tell": 2}}, "all methods": {"on_each_member's_sign": {"agree": 6, "disagree": 0}, "on_each_pair's_order": {"agree": 10, "disagree": 1, "too_close_to_tell": 4}}, "HSE06-D3(BJ) against r²SCAN+rVV10": {"on_each_member's_sign": {"agree": 6, "disagree": 0}, "on_each_pair's_order": {"agree": 14, "disagree": 0, "too_close_to_tell": 1}, "mean_difference": 0.135, "mean_absolute_difference_as_percent_of_the_mean_size": 9.8, "mean_absolute_difference_in_changes_between_members_as_percent_of_their_mean_size": 21.8}, "rev-vdW-DF2 against r²SCAN+rVV10": {"on_each_member's_sign": {"agree": 6, "disagree": 0}, "on_each_pair's_order": {"agree": 13, "disagree": 0, "too_close_to_tell": 2}, "mean_difference": 0.105, "mean_absolute_difference_as_percent_of_the_mean_size": 7.7, "mean_absolute_difference_in_changes_between_members_as_percent_of_their_mean_size": 19.3}, "ωB97M-V against r²SCAN+rVV10": {"on_each_member's_sign": {"agree": 6, "disagree": 0}, "on_each_pair's_order": {"agree": 13, "disagree": 1, "too_close_to_tell": 1}, "mean_difference": 0.0833, "mean_absolute_difference_as_percent_of_the_mean_size": 6.1, "mean_absolute_difference_in_changes_between_members_as_percent_of_their_mean_size": 18.1}, "RPBE against r²SCAN+rVV10": {"on_each_member's_sign": {"agree": 6, "disagree": 0}, "on_each_pair's_order": {"agree": 11, "disagree": 0, "too_close_to_tell": 4}, "mean_difference": 0.123, "mean_absolute_difference_as_percent_of_the_mean_size": 9.0, "mean_absolute_difference_in_changes_between_members_as_percent_of_their_mean_size": 30.8}}}]}